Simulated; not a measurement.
{"series": "Ions by the loss of I from OsIₙ, in the gas", "what_changes": "the number of I ligands, n", "about": "These values are gathered from the members' own records, and the series may have further members that aren't given here. A pair of members is compared in the methods that have both. The methods disagree on it if two put it in opposite orders, each by more than any stated margin, and it's otherwise too close to tell if one is within that margin. Signs are counted likewise. A percentage is null where the mean size is within the margin. Agreement between methods doesn't show that they're right.", "quantities": [{"quantity": "the threshold at 0 K of dissociative attachment, with the electron on what is lost, in eV", "methods_and_checks": ["A threshold is the least energy that an electron has to bring for the parts at rest, with no barrier or resonance calculated, and a negative one means that the step gives out energy. Single points in PySCF, in a triple-zeta basis with diffuse functions (quadruple zeta for CCSD(T)), on ωB97X-D3(BJ) structures, with a shared spin–orbit shift and, unless the value is vertical, zero-point energy. A member may never have been made. Each ion has the lowest form that any start reached. Other isomers weren't searched for, and may lie lower. Thresholds of attachment aren't checked against measurements."], "members": [{"member": "e⁻ + OsI → Os + I⁻", "note": "The spin–orbit shift, which is only rough for a transition metal's ions, is 0.31 eV for this value. In r²SCAN-D4, OsI slid away from the electronic state that it started in.", "ωB97M-V": -0.6, "PBE0-D3(BJ)": -0.39, "r²SCAN-D4": -0.22, "B2GP-PLYP-D3(BJ)": -0.5, "CCSD(T)": -0.73}, {"member": "e⁻ + OsI2 → OsI + I⁻", "note": "The spin–orbit shift, which is only rough for a transition metal's ions, is 0.40 eV for this value. In r²SCAN-D4, OsI slid away from the electronic state that it started in.", "ωB97M-V": -0.02, "PBE0-D3(BJ)": 0.1, "r²SCAN-D4": -0.01, "B2GP-PLYP-D3(BJ)": 0.16, "CCSD(T)": 0.06}, {"member": "e⁻ + OsI3 → OsI2 + I⁻", "ωB97M-V": -1.14, "PBE0-D3(BJ)": -0.7, "r²SCAN-D4": -0.53, "B2GP-PLYP-D3(BJ)": -0.56, "CCSD(T)": -0.91}, {"member": "e⁻ + OsI4 → OsI3 + I⁻", "ωB97M-V": -1.03, "PBE0-D3(BJ)": -0.71, "r²SCAN-D4": -0.7, "B2GP-PLYP-D3(BJ)": -0.27, "CCSD(T)": -0.85}], "agreement": {"margin": 0.05, "all methods": {"on_each_member's_sign": {"agree": 3, "disagree": 0, "too_close_to_tell": 1}, "on_each_pair's_order": {"agree": 4, "disagree": 2}}, "PBE0-D3(BJ) against ωB97M-V": {"on_each_member's_sign": {"agree": 3, "disagree": 0, "too_close_to_tell": 1}, "on_each_pair's_order": {"agree": 5, "disagree": 0, "too_close_to_tell": 1}, "mean_difference": 0.273, "mean_absolute_difference_as_percent_of_the_mean_size": 39.1, "mean_absolute_difference_in_changes_between_members_as_percent_of_their_mean_size": 28.2}, "r²SCAN-D4 against ωB97M-V": {"on_each_member's_sign": {"agree": 3, "disagree": 0, "too_close_to_tell": 1}, "on_each_pair's_order": {"agree": 5, "disagree": 1}, "mean_difference": 0.332, "mean_absolute_difference_as_percent_of_the_mean_size": 47.7, "mean_absolute_difference_in_changes_between_members_as_percent_of_their_mean_size": 48.8}, "B2GP-PLYP-D3(BJ) against ωB97M-V": {"on_each_member's_sign": {"agree": 3, "disagree": 0, "too_close_to_tell": 1}, "on_each_pair's_order": {"agree": 5, "disagree": 1}, "mean_difference": 0.405, "mean_absolute_difference_as_percent_of_the_mean_size": 58.1, "mean_absolute_difference_in_changes_between_members_as_percent_of_their_mean_size": 62.8}, "CCSD(T) against ωB97M-V": {"on_each_member's_sign": {"agree": 3, "disagree": 0, "too_close_to_tell": 1}, "on_each_pair's_order": {"agree": 6, "disagree": 0}, "mean_difference": 0.09, "mean_absolute_difference_as_percent_of_the_mean_size": 22.2, "mean_absolute_difference_in_changes_between_members_as_percent_of_their_mean_size": 31.1}}}, {"quantity": "the threshold at 0 K of dissociative ionisation, in eV", "methods_and_checks": ["A threshold is the least energy that an electron has to bring for the parts at rest, with no barrier or resonance calculated, and a negative one means that the step gives out energy. Single points in PySCF, in a triple-zeta basis with diffuse functions (quadruple zeta for CCSD(T)), on ωB97X-D3(BJ) structures, with a shared spin–orbit shift and, unless the value is vertical, zero-point energy. A member may never have been made. Each ion has the lowest form that any start reached. Other isomers weren't searched for, and may lie lower. The check that follows covers only the members that are marked as within it. On 16 measured thresholds of dissociative ionisation (of halomethanes, three hydrides and three carbonyls), ωB97M-V is off by a mean of 0.25 eV (2.1%), which passes the limit of 3% that was set beforehand, as do its trends."], "members": [{"member": "e⁻ + OsI → Os⁺ + I + 2 e⁻", "note": "In r²SCAN-D4, OsI slid away from the electronic state that it started in.", "ωB97M-V": 10.86, "PBE0-D3(BJ)": 10.76, "r²SCAN-D4": 11.02, "B2GP-PLYP-D3(BJ)": 10.81, "CCSD(T)": 10.55}, {"member": "e⁻ + OsI2 → OsI⁺ + I + 2 e⁻", "note": "The spin–orbit shift, which is only rough for a transition metal's ions, is 0.37 eV for this value.", "ωB97M-V": 11.15, "PBE0-D3(BJ)": 11.21, "r²SCAN-D4": 11.18, "B2GP-PLYP-D3(BJ)": 11.2, "CCSD(T)": 11.11}, {"member": "e⁻ + OsI3 → OsI2⁺ + I + 2 e⁻", "ωB97M-V": 10.69, "PBE0-D3(BJ)": 10.66, "r²SCAN-D4": 10.73, "B2GP-PLYP-D3(BJ)": 10.84, "CCSD(T)": 10.59}, {"member": "e⁻ + OsI4 → OsI3⁺ + I + 2 e⁻", "ωB97M-V": 10.1, "PBE0-D3(BJ)": 10.16, "r²SCAN-D4": 10.05, "B2GP-PLYP-D3(BJ)": 10.29, "CCSD(T)": 9.97}], "agreement": {"margin": 0.05, "all methods": {"on_each_member's_sign": {"agree": 4, "disagree": 0}, "on_each_pair's_order": {"agree": 5, "disagree": 0, "too_close_to_tell": 1}}, "PBE0-D3(BJ) against ωB97M-V": {"on_each_member's_sign": {"agree": 4, "disagree": 0}, "on_each_pair's_order": {"agree": 6, "disagree": 0}, "mean_difference": -0.0025, "mean_absolute_difference_as_percent_of_the_mean_size": 0.6, "mean_absolute_difference_in_changes_between_members_as_percent_of_their_mean_size": 17.2}, "r²SCAN-D4 against ωB97M-V": {"on_each_member's_sign": {"agree": 4, "disagree": 0}, "on_each_pair's_order": {"agree": 6, "disagree": 0}, "mean_difference": 0.045, "mean_absolute_difference_as_percent_of_the_mean_size": 0.7, "mean_absolute_difference_in_changes_between_members_as_percent_of_their_mean_size": 19.3}, "B2GP-PLYP-D3(BJ) against ωB97M-V": {"on_each_member's_sign": {"agree": 4, "disagree": 0}, "on_each_pair's_order": {"agree": 5, "disagree": 0, "too_close_to_tell": 1}, "mean_difference": 0.085, "mean_absolute_difference_as_percent_of_the_mean_size": 1.0, "mean_absolute_difference_in_changes_between_members_as_percent_of_their_mean_size": 24.7}, "CCSD(T) against ωB97M-V": {"on_each_member's_sign": {"agree": 4, "disagree": 0}, "on_each_pair's_order": {"agree": 5, "disagree": 0, "too_close_to_tell": 1}, "mean_difference": -0.145, "mean_absolute_difference_as_percent_of_the_mean_size": 1.4, "mean_absolute_difference_in_changes_between_members_as_percent_of_their_mean_size": 25.3}}}, {"quantity": "the threshold at 0 K of dissociative attachment, with the electron on what remains, in eV", "methods_and_checks": ["A threshold is the least energy that an electron has to bring for the parts at rest, with no barrier or resonance calculated, and a negative one means that the step gives out energy. Single points in PySCF, in a triple-zeta basis with diffuse functions (quadruple zeta for CCSD(T)), on ωB97X-D3(BJ) structures, with a shared spin–orbit shift and, unless the value is vertical, zero-point energy. A member may never have been made. Each ion has the lowest form that any start reached. Other isomers weren't searched for, and may lie lower. Thresholds of attachment aren't checked against measurements."], "members": [{"member": "e⁻ + OsI → Os⁻ + I", "note": "In r²SCAN-D4, OsI slid away from the electronic state that it started in.", "ωB97M-V": 1.58, "PBE0-D3(BJ)": 1.55, "r²SCAN-D4": 1.62, "B2GP-PLYP-D3(BJ)": 1.52, "CCSD(T)": 1.29}, {"member": "e⁻ + OsI2 → OsI⁻ + I", "note": "The spin–orbit shift, which is only rough for a transition metal's ions, is 0.41 eV for this value.", "ωB97M-V": 1.12, "PBE0-D3(BJ)": 1.18, "r²SCAN-D4": 1.11, "B2GP-PLYP-D3(BJ)": 1.17, "CCSD(T)": 0.97}, {"member": "e⁻ + OsI3 → OsI2⁻ + I", "ωB97M-V": -1.09, "PBE0-D3(BJ)": -0.54, "r²SCAN-D4": -0.36, "B2GP-PLYP-D3(BJ)": -0.53, "CCSD(T)": -0.84}, {"member": "e⁻ + OsI4 → OsI3⁻ + I", "note": "ωB97M-V is 0.37 eV from CCSD(T) for this value, so the main value is unsure. CCSD(T) is unsure, since its triples move it by 0.67 eV for this value.", "ωB97M-V": -1.5, "PBE0-D3(BJ)": -0.85, "r²SCAN-D4": -0.63, "B2GP-PLYP-D3(BJ)": -0.36, "CCSD(T)": -1.13}], "agreement": {"margin": 0.05, "all methods": {"on_each_member's_sign": {"agree": 4, "disagree": 0}, "on_each_pair's_order": {"agree": 5, "disagree": 1}}, "PBE0-D3(BJ) against ωB97M-V": {"on_each_member's_sign": {"agree": 4, "disagree": 0}, "on_each_pair's_order": {"agree": 6, "disagree": 0}, "mean_difference": 0.307, "mean_absolute_difference_as_percent_of_the_mean_size": 24.4, "mean_absolute_difference_in_changes_between_members_as_percent_of_their_mean_size": 22.1}, "r²SCAN-D4 against ωB97M-V": {"on_each_member's_sign": {"agree": 4, "disagree": 0}, "on_each_pair's_order": {"agree": 6, "disagree": 0}, "mean_difference": 0.408, "mean_absolute_difference_as_percent_of_the_mean_size": 31.2, "mean_absolute_difference_in_changes_between_members_as_percent_of_their_mean_size": 29.1}, "B2GP-PLYP-D3(BJ) against ωB97M-V": {"on_each_member's_sign": {"agree": 4, "disagree": 0}, "on_each_pair's_order": {"agree": 5, "disagree": 1}, "mean_difference": 0.422, "mean_absolute_difference_as_percent_of_the_mean_size": 34.2, "mean_absolute_difference_in_changes_between_members_as_percent_of_their_mean_size": 35.9}, "CCSD(T) against ωB97M-V": {"on_each_member's_sign": {"agree": 4, "disagree": 0}, "on_each_pair's_order": {"agree": 6, "disagree": 0}, "mean_difference": 0.045, "mean_absolute_difference_as_percent_of_the_mean_size": 20.0, "mean_absolute_difference_in_changes_between_members_as_percent_of_their_mean_size": 20.8}}}]}